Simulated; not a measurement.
{"formula": "MgPd2Au", "space_group": "P4/mmm", "property": "Mössbauer parameters", "of": {"nucleus": "197Au"}, "method": {"name": "r²SCAN", "program": "dft", "known_error": "Those of linear gold(I) were 11 to 38% too small, and those of square-planar gold(III) up to 1.9 mm/s off, most of all where the measured one is near zero."}, "notes": ["Spin–orbit coupling is left out, which can move the gradients at and beside Au. In our tests it moved some heavy elements' by next to nothing, and Bi's in Bi₂Se₃ by over half."], "values": {"sites": {"Au": {"isomer_shift_mm_per_s": null, "quadrupole_splitting_mm_per_s": -1.09, "Vzz_1e21_V_per_m2": -10.2, "asymmetry": 0, "Vzz_axis": "along c"}}}, "structure": {"cell": {"a": 4.065, "c": 3.829}, "sites": [["Mg", "1a", 0, 0, 0], ["Pd", "2e", 0, 0.5, 0.5], ["Au", "1c", 0.5, 0.5, 0]], "relaxed_in": "r²SCAN", "starting_structure": "a calculated one from the Open Quantum Materials Database"}, "ground_state": {"method": "r²SCAN", "program": "dft", "energy_above_hull_meV_per_atom": 0, "magnetic_order": "none"}, "notes_on_the_results": {"notes": ["The parameters are for atoms at rest. Velocities are for the γ ray of 77.3 keV. The splitting has the sign of eQVzz, for the ground level's tabulated quadrupole moment Q of +547 mb (Stone, IAEA, INDC(NDS)-0833, 2021).", "At Au the isomer shift comes out as +2.32 mm/s.", "By Löwdin's projections in the DFT code, Au's d orbitals hold 9.77 electrons, and dxy + dx²−y² − (dxz + dyz)/2 − dz² is +0.02, with z along the axis of Vzz. These counts move charge from anions to cations, so they compare only between sites with like neighbours, and to about 0.03 electron. A positive imbalance makes Vzz more positive, but uneven p orbitals, which aren't counted, often outweigh it.", "The isomer shift is against a source in Pt, from the density at the nucleus by a straight line that is fitted to the measured shifts of 12 sites. It misses those by nearly a fifth of their range, so the shift isn't given as a value.", "The remaining notes are on the crystal's structure and ground state.", "The crystal's relaxation began in space group Cmmm with 4 atoms in the primitive cell, and ended within 0.03 Å of the higher symmetry of space group P4/mmm."]}, "run_times": {"this_property": ["r²SCAN single point with electric field gradients (4 atoms, 15,680 k-points): 60 s on 4 vCPUs (Intel Xeon).", "r²SCAN single point with electric field gradients on a coarser k-mesh as a check (4 atoms, 5,880 k-points): 27 s on 4 vCPUs (Intel Xeon).", "r²SCAN single point (4 atoms, 3,072 k-points): 43 s on 4 vCPUs (Intel Xeon).", "Together these used 8.7 vCPU-minutes."]}}